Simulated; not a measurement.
{"film": "amorphous GeSe₂", "guest": "Cs", "charge": "+1", "method": "Plane-wave PAW DFT in our DFT code, at Γ, in fixed periodic cells with one added atom of the guest. Many starts were proposed by a learned potential, and r²SCAN found every structure here, with a cutoff of 330 eV, coarse grids and a held total spin. Energies are single points at those structures, with a free spin and the program's search for lower electronic states, in r²SCAN, r²SCAN+rVV10 and PBEsol at 570 eV, and in HSE06 and DD-PBE0 at 510 eV. (The cutoffs are smooth, and the program's warnings quote their upper ends, 10% higher.) Another method may prefer another site, spin or path than r²SCAN's. DD-PBE0 is PBE0 with 1/ε∞ of exact exchange, here 0.18. A full shell with a wide gap was tested for a magnetic state only in r²SCAN. There is no spin–orbit coupling, and no thermal or zero-point term. A cell's highest filled and lowest empty Kohn–Sham levels are given where they lie at the guest, shifted for its images, which can put them outside the gap.", "cells": "The film is modelled by 6 periodic cells, with no surface, which were chosen from 10 for a low energy and a wide gap. First a learned NEP potential quenched them from the melt at a median rate of about 0.5 K/ps under 0.3 GPa, and the learned PET-MAD-S 1.6 annealed those. r²SCAN, in an earlier build of our DFT code, then aged each by keeping whichever of over 100 local disturbances lowered it, and r²SCAN+rVV10 relaxed it to zero stress. This record uses 3 of them. ", "check_against_measurements": "This film and charge haven't been checked. In the method's main check, which it missed, singly charged ions' barriers in SiO₂ and As₂Se₃ were about a quarter too low. Six looser comparisons were from 56% too low to 31% too high, and four disputed or doubtful measurements were missed by factors of 2 to 9.", "known_errors": "Cells' barriers scatter by a median 21% of their mean. A missed chain leaves a barrier too high, and a missed site too low. Searched twice as hard from another seed, 11 barriers under 2.8 eV moved by a mean of 7% (37% at worst). Higher ones are usually too high: 11 moved by a mean of 12% (39% at worst), mostly downwards. The RPA, at r²SCAN's structures, differed from 113 full shells' barriers by a mean of 4%, and VASP's r²SCAN from 14 barriers by 1%. In cells four times as large, 9 barriers at charge +1 moved by a mean of 1.4%, and 3 other saddles weren't found again. Real films have rarer and deeper traps, and other defects, than a few small cells do.", "film_alone": {"atoms_in_a_cell": {"Ge": 34, "Se": 68}, "density_g_per_cm3": 4.15, "r²SCAN_permittivity_at_Γ_as_a_median_of_three_cells": {"static": 7.86, "optical": 5.7}, "flaws_summed_over_these_cells": {"Ge with 2 bonds": 5, "Ge with 3 bonds": 3, "Se with 3 bonds": 4, "Se with 1 bonds": 1}}, "definitions": "A cell's barrier is the highest top on the lowest chain of hops found that takes the guest from its lowest site to a site at least 10 Å away, and counts from the lowest site. The search, in r²SCAN, pulled the guest from the low sites in many directions, ran elastic bands between some of them, converged the saddles that mattered, and relaxed to both sides of each. The other methods were run only at the first site and r²SCAN's one or two highest tops, so they can miss their own highest. It's that atom's own barrier, with no field and no other defect. The charge is the whole cell's, and the barrier has no correction for its images. The film's strain energy is that of its atoms as they stand, with the guest taken away, over the untouched film. Its lasting change compares the last site with the first, each emptied and relaxed. Two of the film's atoms count as bonded up to 0.33 Å over their covalent radii's sum, unless both are Si, Ge, B or P and they share two or more N, O or C neighbours. A bond is listed as broken or made only if their distance also changes by over 0.5 Å, and a metal's contacts with metals, Si or Ge aren't listed.", "this_charge's_mean_energy_over_the_stablest_at_mid-gap_eV": {"r²SCAN": 0.0, "HSE06": 0.0}, "mean_barrier_eV": {"r²SCAN": 1.27, "r²SCAN+rVV10": 1.26, "PBEsol": 0.86, "HSE06": 1.22, "DD-PBE0": 1.21}, "methods_spread_percent_of_r²SCAN's": 32, "methods_agree_on_the_cells'_order": true, "rates": {"about": "log₁₀ of the rate a second of such a move, from each method's mean barrier, with an assumed prefactor of 10¹³ a second, no field, and the film and the charge unchanged. An error of 0.2 eV is 1.5 powers of ten at 400 °C.", "100 °C": {"r²SCAN": -4.2, "r²SCAN+rVV10": -4.0, "PBEsol": 1.4, "HSE06": -3.5, "DD-PBE0": -3.3, "r²SCAN's_slowest_and_fastest_cells": [-7.3, 1.6]}, "400 °C": {"r²SCAN": 3.5, "r²SCAN+rVV10": 3.6, "PBEsol": 6.6, "HSE06": 3.9, "DD-PBE0": 3.9, "r²SCAN's_slowest_and_fastest_cells": [1.8, 6.7]}}, "by_cell": {"cell 1": {"search": "78 pulls and 2 bands met 41 sites and 8 converged saddles, in 5,137 force calls, of which the last 3,640 gained little or nothing.", "barrier_eV": {"r²SCAN": 1.47, "r²SCAN+rVV10": 1.45, "PBEsol": 1.05, "HSE06": 1.39, "DD-PBE0": 1.38}, "r²SCAN": {"lowest_site": {"film's_bonds_changed": "none", "neighbours_Å": "Se 3.54, Se 3.62, Se 3.67, Se 3.73, Se 3.73, Se 3.76, Se 3.80, Se 3.87, Se 4.01, Se 4.11", "guest's_Bader_charge_e": 0.82, "cell's_moment_μB": 0, "film's_strain_energy_eV": 0.18, "atoms_within_3.6_Å_of_the_guest_xyz": "Se -1.58 -2.98 1.09"}, "highest_top": {"distance_from_the_lowest_site_Å": 8.3, "film's_bonds_changed_since_then": "none", "neighbours_Å": "Se 3.30, Se 3.34, Se 3.40, Se 3.49, Se 3.50, Se 3.56, Ge 3.83, Se 4.16", "guest's_Bader_charge_e": 0.81, "cell's_moment_μB": 0, "film's_strain_energy_eV": 1.07, "atoms_within_3.6_Å_of_the_guest_xyz": "Se -1.38 1.42 2.64; Se 2.19 0.75 -2.40; Se 2.37 -2.39 0.51; Se -1.73 -2.97 0.61; Se -1.43 3.14 -0.62; Se -3.03 1.47 -1.15"}, "hops": [{"top_eV": 1.47, "neighbours_at_the_top_Å": "Se 3.30, Se 3.34, Se 3.40, Se 3.49, Se 3.50, Se 3.56, Ge 3.83, Se 4.16", "next_site_eV": 0.92, "neighbours_there_Å": "Se 3.23, Se 3.40, Se 3.44, Ge 3.46, Se 3.70, Se 3.70, Se 3.74, Se 3.77, Ge 3.98, Se 4.23", "guest_moves_Å": 11.1, "film's_largest_move_Å": 1.2, "lesser_sites_passed": 2}], "film's_bonds_changed_at_the_end": "none", "lasting_change_in_the_film_eV": -0.15}}, "cell 2": {"search": "164 pulls and 6 bands met 39 sites and 18 converged saddles, in 10,325 force calls, of which the last 4,071 gained little or nothing.", "barrier_eV": {"r²SCAN": 1.5, "r²SCAN+rVV10": 1.52, "PBEsol": 1.19, "HSE06": 1.47, "DD-PBE0": 1.46}, "r²SCAN": {"lowest_site": {"film's_bonds_changed": "none", "neighbours_Å": "Se 3.54, Se 3.62, Se 3.75, Se 3.76, Se 3.85, Se 3.87, Se 3.94", "guest's_Bader_charge_e": 0.85, "cell's_moment_μB": 0, "film's_strain_energy_eV": 0.11, "atoms_within_3.6_Å_of_the_guest_xyz": "Se -1.19 2.00 -2.67"}, "highest_top": {"distance_from_the_lowest_site_Å": 4.9, "film's_bonds_changed_since_then": {"made": {"Ge–Se": 1}}, "neighbours_Å": "Se 3.31, Se 3.35, Se 3.49, Se 3.65, Se 3.77, Se 3.93, Se 4.03", "guest's_Bader_charge_e": 0.82, "cell's_moment_μB": 0, "film's_strain_energy_eV": 1.13, "atoms_within_3.6_Å_of_the_guest_xyz": "Se 2.40 2.16 -0.72; Se -2.10 -2.61 0.11; Se -1.08 -0.61 3.26"}, "hops": [{"top_eV": 0.64, "neighbours_at_the_top_Å": "Se 3.52, Se 3.53, Se 3.62, Se 3.63, Se 3.69, Se 3.82, Ge 3.94, Se 3.97, Se 4.04, Se 4.04", "next_site_eV": 0.45, "neighbours_there_Å": "Se 3.53, Se 3.55, Se 3.62, Se 3.65, Se 3.70, Se 3.85, Ge 3.94, Se 3.99, Ge 3.99, Se 4.00, Se 4.02", "guest_moves_Å": 3.6, "film's_largest_move_Å": 1.3, "lesser_sites_passed": 1}, {"top_eV": 1.5, "neighbours_at_the_top_Å": "Se 3.31, Se 3.35, Se 3.49, Se 3.65, Se 3.77, Se 3.93, Se 4.03", "next_site_eV": 0.68, "neighbours_there_Å": "Se 3.45, Se 3.48, Se 3.51, Se 3.68, Se 3.80, Ge 3.88, Se 3.90, Se 3.98", "guest_moves_Å": 7.9, "film's_largest_move_Å": 1.0, "lesser_sites_passed": 3}, {"top_eV": 1.11, "neighbours_at_the_top_Å": "Se 3.27, Se 3.35, Se 3.39, Se 3.91, Se 4.05, Se 4.18, Se 4.21", "next_site_eV": 0.06, "neighbours_there_Å": "Se 3.76, Se 3.86, Se 3.87, Se 3.95, Se 3.96, Se 3.99, Se 4.11, Se 4.22", "guest_moves_Å": 5.2, "film's_largest_move_Å": 1.1}, {"top_eV": 0.25, "neighbours_at_the_top_Å": "Se 3.76, Se 3.84, Se 3.85, Se 3.87, Se 3.88, Se 4.09, Se 4.14", "next_site_eV": 0.04, "neighbours_there_Å": "Se 3.74, Se 3.79, Se 3.82, Se 3.91, Se 3.92, Se 4.01, Se 4.13, Se 4.19", "guest_moves_Å": 0.1, "film's_largest_move_Å": 1.3}, {"top_eV": 0.82, "top_is": "a site with next to no barrier beside it", "neighbours_at_the_top_Å": "Se 3.38, Se 3.42, Se 3.61, Se 3.66, Se 3.77, Se 3.91, Se 4.02", "next_site_eV": 0.82, "neighbours_there_Å": "Se 3.38, Se 3.42, Se 3.61, Se 3.66, Se 3.77, Se 3.91, Se 4.02", "guest_moves_Å": 3.8, "film's_largest_move_Å": 1.1}], "film's_bonds_changed_at_the_end": "none", "lasting_change_in_the_film_eV": 0.0}}, "cell 3": {"search": "205 pulls and 7 bands met 26 sites and 11 converged saddles, in 9,805 force calls, of which the last 3,725 gained little or nothing.", "barrier_eV": {"r²SCAN": 0.85, "r²SCAN+rVV10": 0.81, "PBEsol": 0.34, "HSE06": 0.79, "DD-PBE0": 0.78}, "r²SCAN": {"lowest_site": {"film's_bonds_changed": "none", "neighbours_Å": "Se 3.72, Se 3.72, Se 3.79, Se 3.96, Se 4.04, Se 4.10, Se 4.11, Se 4.14, Se 4.16, Se 4.23", "guest's_Bader_charge_e": 0.86, "cell's_moment_μB": 0, "highest_filled_level": {"share_on_the_guest": 0.01}, "film's_strain_energy_eV": 0.07}, "highest_top": {"distance_from_the_lowest_site_Å": 3.2, "film's_bonds_changed_since_then": "none", "neighbours_Å": "Se 3.39, Se 3.41, Se 3.44, Se 3.50, Se 3.58, Se 3.73", "guest's_Bader_charge_e": 0.82, "cell's_moment_μB": 0, "film's_strain_energy_eV": 0.58, "atoms_within_3.6_Å_of_the_guest_xyz": "Se 0.13 2.35 2.44; Se -2.75 -2.00 -0.28; Se -0.67 -1.74 2.90; Se 1.96 1.91 -2.17; Se 3.55 -0.34 -0.26"}, "hops": [{"top_eV": 0.85, "neighbours_at_the_top_Å": "Se 3.39, Se 3.41, Se 3.44, Se 3.50, Se 3.58, Se 3.73", "next_site_eV": 0.33, "neighbours_there_Å": "Se 3.66, Se 3.67, Se 3.73, Se 3.74, Se 3.80, Se 3.97, Se 4.04, Se 4.06, Se 4.14", "guest_moves_Å": 6.3, "film's_largest_move_Å": 1.1}, {"top_eV": 0.55, "neighbours_at_the_top_Å": "Se 3.53, Se 3.60, Se 3.63, Se 3.72, Se 3.82, Se 3.91, Se 4.03, Se 4.22", "next_site_eV": 0.25, "neighbours_there_Å": "Se 3.62, Se 3.78, Se 3.79, Se 3.80, Se 3.98, Se 4.06, Se 4.07, Se 4.08, Se 4.20", "guest_moves_Å": 4.2, "film's_largest_move_Å": 1.3}, {"top_eV": 0.57, "neighbours_at_the_top_Å": "Se 3.37, Se 3.50, Se 3.56, Se 4.14", "next_site_eV": 0.42, "neighbours_there_Å": "Se 3.48, Se 3.54, Se 3.73, Se 3.76, Se 3.81, Se 3.82, Se 3.89, Se 4.05", "guest_moves_Å": 3.2, "film's_largest_move_Å": 0.3}], "film's_bonds_changed_at_the_end": "none", "lasting_change_in_the_film_eV": 0.0}}}, "doubts": ["Some of these results are doubtful; see the notes after them."], "notes_on_the_results": {"doubts": ["At the lowest site in cell 1, the guest binds to or undoes a flaw of the cell's own (Ge with 2 bonds, Se with 3 bonds), which may hold some of the charge, and may be rarer in a real film.", "At the lowest site in cell 3, the guest binds to or undoes a flaw of the cell's own (Se with 1 bonds), which may hold some of the charge, and may be rarer in a real film."]}, "run_times": ["further relaxations at one charge, in r²SCAN at the searches' cutoff, in our DFT code, 3 runs (103 atoms): 96 to 108 s each on one H100.", "a stretch of the search for hops, in r²SCAN at the searches' cutoff, in our DFT code, 3 runs (103 atoms): 593 to 1,249 s each on one H100.", "single points in r²SCAN, with the search for lower states, in our DFT code, 9 runs (102 to 103 atoms): 200 to 1,455 s each on 8 vCPUs (AMD EPYC 9755).", "single points in r²SCAN, then r²SCAN+rVV10, then PBEsol, with the search for lower states, in our DFT code, 6 runs (103 atoms): 558 to 1,363 s each on 8 vCPUs (AMD EPYC 9755).", "single points in HSE06, then DD-PBE0, with the search for lower states, in our DFT code, 6 runs (103 atoms): 51 to 82 s each on one H100.", "relaxations of the film with the guest taken out, in r²SCAN at the searches' cutoff, in our DFT code, 3 runs (102 atoms): 578 to 894 s each on 4 vCPUs (AMD EPYC 9755)."]}